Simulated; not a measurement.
{"series": "Adatoms on monolayer MoSi₂N₄", "what_changes": "what is put in", "about": "These values are gathered from the members' own records, and the series may have further members that aren't given here. A pair of members is compared in the methods that have both. The methods disagree on it if two put it in opposite orders, each by more than any stated margin, and it's otherwise too close to tell if one is within that margin. Signs are counted likewise. A percentage is null where the mean size is within the margin. Agreement between methods doesn't show that they're right.", "quantities": [{"quantity": "the neutral defect's formation energy, with every element from its own phase, in eV", "methods_and_checks": ["Plane-wave DFT, of single defects or pairs in free-standing monolayers, in cells of 72 to 252 sites at Γ, with no spin–orbit coupling. Each charge's lowest shape and spin was searched for, and charged cells are corrected to a lone defect. HSE06, r²SCAN+rVV10 and rev-vdW-DF2 are relaxed on their own lattices. The screened hybrid, whose exact exchange follows the sheet's screening, is a single point on HSE06's structure. X_Y is X on a site of Y, v a vacancy, ad an adatom and i an interstitial. The levels missed their lab check, by about 15% of the gap against 12 that were measured on substrates, and ordered those no better than chance. HSE06's type of doping was right in 24 of 26 cases. No formation energy was checked against a measurement."], "members": [{"member": "H_ad", "note": "A carrier spreads over the cell, so this value depends on the cell's size. In r²SCAN+rVV10 it moves by +0.01 eV from Γ to the zone's boundary. At the charge 0, r²SCAN+rVV10 has another shape or spin than HSE06, and rev-vdW-DF2 starts from that.", "HSE06": 1.83, "r²SCAN+rVV10": 1.71, "rev-vdW-DF2": 1.61}, {"member": "N_ad", "HSE06": 4.92, "r²SCAN+rVV10": 4.68, "rev-vdW-DF2": 4.7}, {"member": "O_ad", "note": "In HSE06 the neutral adatom has moved one of the sheet's atoms 1.3 Å off its site, so this isn't a plain adatom's value.", "HSE06": 1.49, "r²SCAN+rVV10": 0.82, "rev-vdW-DF2": 0.58}, {"member": "F_ad", "HSE06": -2.28, "r²SCAN+rVV10": -2.63, "rev-vdW-DF2": -2.51}, {"member": "Si_ad", "HSE06": 4.07, "r²SCAN+rVV10": 4.0, "rev-vdW-DF2": 3.82}, {"member": "Cl_ad", "HSE06": 0.19, "r²SCAN+rVV10": -0.23, "rev-vdW-DF2": -0.17}, {"member": "Ti_ad", "note": "A carrier spreads over the cell, so this value depends on the cell's size. In r²SCAN+rVV10 it moves by +0.09 eV from Γ to the zone's boundary. At the charge 0, r²SCAN+rVV10 has another shape or spin than HSE06, and rev-vdW-DF2 starts from that.", "HSE06": 3.64, "r²SCAN+rVV10": 3.99, "rev-vdW-DF2": 4.35}, {"member": "Mo_ad", "note": "At the charge 0, r²SCAN+rVV10 has another shape or spin than HSE06, and rev-vdW-DF2 starts from that.", "HSE06": 5.26, "r²SCAN+rVV10": 5.72, "rev-vdW-DF2": 6.49}, {"member": "Au_ad", "HSE06": 2.86, "r²SCAN+rVV10": 3.22, "rev-vdW-DF2": 2.94}], "agreement": {"margin": 0.1, "all methods": {"on_each_member's_sign": {"agree": 8, "disagree": 1}, "on_each_pair's_order": {"agree": 35, "disagree": 1}}, "r²SCAN+rVV10 against HSE06": {"on_each_member's_sign": {"agree": 8, "disagree": 1}, "on_each_pair's_order": {"agree": 35, "disagree": 0, "too_close_to_tell": 1}, "mean_difference": -0.0778, "mean_absolute_difference_as_percent_of_the_mean_size": 11.5, "mean_absolute_difference_in_changes_between_members_as_percent_of_their_mean_size": 16.4}, "rev-vdW-DF2 against HSE06": {"on_each_member's_sign": {"agree": 8, "disagree": 1}, "on_each_pair's_order": {"agree": 35, "disagree": 1}, "mean_difference": -0.0189, "mean_absolute_difference_as_percent_of_the_mean_size": 15.9, "mean_absolute_difference_in_changes_between_members_as_percent_of_their_mean_size": 24.2}}}, {"quantity": "the (+1/0) level, in eV above the middle of each method's own gap", "methods_and_checks": ["Plane-wave DFT, of single defects or pairs in free-standing monolayers, in cells of 72 to 252 sites at Γ, with no spin–orbit coupling. Each charge's lowest shape and spin was searched for, and charged cells are corrected to a lone defect. HSE06, r²SCAN+rVV10 and rev-vdW-DF2 are relaxed on their own lattices. The screened hybrid, whose exact exchange follows the sheet's screening, is a single point on HSE06's structure. X_Y is X on a site of Y, v a vacancy, ad an adatom and i an interstitial. The levels missed their lab check, by about 15% of the gap against 12 that were measured on substrates, and ordered those no better than chance. HSE06's type of doping was right in 24 of 26 cases. No formation energy was checked against a measurement."], "members": [{"member": "H_ad", "note": "HSE06's gap is 2.28 eV. A carrier spreads over the cell, so this is a shallow, band-like level whose depth is mostly set by the cell's size, above all in the screened hybrid. In r²SCAN+rVV10 it moves by +0.01 eV from Γ to the zone's boundary. At the charge 0, r²SCAN+rVV10 has another shape or spin than HSE06, and rev-vdW-DF2 starts from that. In HSE06 the charge 0 is never the lowest (negative U).", "HSE06": 0.71, "screened hybrid": 0.74, "r²SCAN+rVV10": 0.42, "rev-vdW-DF2": 0.33}, {"member": "N_ad", "note": "HSE06's gap is 2.28 eV.", "HSE06": -0.97, "screened hybrid": -1.01, "r²SCAN+rVV10": -1.14, "rev-vdW-DF2": -1.2}, {"member": "O_ad", "note": "HSE06's gap is 2.28 eV. In HSE06 the neutral adatom has moved one of the sheet's atoms 1.3 Å off its site, so this isn't a plain adatom's value.", "HSE06": -1.31, "screened hybrid": -1.31, "r²SCAN+rVV10": -1.39}, {"member": "F_ad", "note": "HSE06's gap is 2.28 eV.", "HSE06": -1.29, "screened hybrid": -1.27, "r²SCAN+rVV10": -1.15, "rev-vdW-DF2": -1.07}, {"member": "Si_ad", "note": "HSE06's gap is 2.28 eV.", "HSE06": -0.37, "screened hybrid": -0.49, "r²SCAN+rVV10": -0.58, "rev-vdW-DF2": -0.45}, {"member": "Cl_ad", "note": "HSE06's gap is 2.28 eV.", "HSE06": -1.3, "screened hybrid": -1.28, "r²SCAN+rVV10": -1.16, "rev-vdW-DF2": -1.08}, {"member": "Ti_ad", "note": "HSE06's gap is 2.28 eV. A carrier spreads over the cell, so this is a shallow, band-like level whose depth is mostly set by the cell's size, above all in the screened hybrid. In r²SCAN+rVV10 it moves by +0.09 eV from Γ to the zone's boundary. At the charge 0, r²SCAN+rVV10 has another shape or spin than HSE06, and rev-vdW-DF2 starts from that.", "HSE06": 0.73, "screened hybrid": 0.76, "r²SCAN+rVV10": 0.46, "rev-vdW-DF2": 0.37}, {"member": "Mo_ad", "note": "HSE06's gap is 2.28 eV. At the charge 0, r²SCAN+rVV10 has another shape or spin than HSE06, and rev-vdW-DF2 starts from that.", "HSE06": -0.03, "screened hybrid": -0.09, "r²SCAN+rVV10": -0.17, "rev-vdW-DF2": -0.08}, {"member": "Au_ad", "note": "HSE06's gap is 2.28 eV.", "HSE06": -1.03, "screened hybrid": -1.11, "r²SCAN+rVV10": -1.14, "rev-vdW-DF2": -0.99}], "agreement": {"margin": 0.1, "all methods": {"on_each_member's_sign": {"agree": 8, "disagree": 0, "too_close_to_tell": 1}, "on_each_pair's_order": {"agree": 27, "disagree": 2, "too_close_to_tell": 7}}, "screened hybrid against HSE06": {"on_each_member's_sign": {"agree": 8, "disagree": 0, "too_close_to_tell": 1}, "on_each_pair's_order": {"agree": 31, "disagree": 0, "too_close_to_tell": 5}, "mean_difference": -0.0222, "mean_absolute_difference_as_percent_of_the_mean_size": 5.2, "mean_absolute_difference_in_changes_between_members_as_percent_of_their_mean_size": 6.6}, "r²SCAN+rVV10 against HSE06": {"on_each_member's_sign": {"agree": 8, "disagree": 0, "too_close_to_tell": 1}, "on_each_pair's_order": {"agree": 27, "disagree": 0, "too_close_to_tell": 9}, "mean_difference": -0.11, "mean_absolute_difference_as_percent_of_the_mean_size": 20.0, "mean_absolute_difference_in_changes_between_members_as_percent_of_their_mean_size": 18.8}, "rev-vdW-DF2 against HSE06": {"on_each_member's_sign": {"agree": 7, "disagree": 0, "too_close_to_tell": 1}, "on_each_pair's_order": {"agree": 21, "disagree": 2, "too_close_to_tell": 5}, "mean_difference": -0.0775, "mean_absolute_difference_as_percent_of_the_mean_size": 24.6, "mean_absolute_difference_in_changes_between_members_as_percent_of_their_mean_size": 28.6}}}, {"quantity": "the (0/-1) level, in eV above the middle of each method's own gap", "methods_and_checks": ["Plane-wave DFT, of single defects or pairs in free-standing monolayers, in cells of 72 to 252 sites at Γ, with no spin–orbit coupling. Each charge's lowest shape and spin was searched for, and charged cells are corrected to a lone defect. HSE06, r²SCAN+rVV10 and rev-vdW-DF2 are relaxed on their own lattices. The screened hybrid, whose exact exchange follows the sheet's screening, is a single point on HSE06's structure. X_Y is X on a site of Y, v a vacancy, ad an adatom and i an interstitial. The levels missed their lab check, by about 15% of the gap against 12 that were measured on substrates, and ordered those no better than chance. HSE06's type of doping was right in 24 of 26 cases. No formation energy was checked against a measurement."], "members": [{"member": "H_ad", "note": "HSE06's gap is 2.28 eV. A carrier spreads over the cell at one of the two charges, so this value depends on the cell's size. In r²SCAN+rVV10 it moves by -0.01 eV from Γ to the zone's boundary. At the charge 0, r²SCAN+rVV10 has another shape or spin than HSE06, and rev-vdW-DF2 starts from that. In HSE06 the charge 0 is never the lowest (negative U).", "HSE06": -0.2, "screened hybrid": -0.42, "r²SCAN+rVV10": -0.31, "rev-vdW-DF2": -0.26}, {"member": "N_ad", "note": "HSE06's gap is 2.28 eV.", "HSE06": 0.05, "screened hybrid": -0.09, "r²SCAN+rVV10": -0.11, "rev-vdW-DF2": 0.04}, {"member": "O_ad", "note": "HSE06's gap is 2.28 eV. In HSE06 the neutral adatom has moved one of the sheet's atoms 1.3 Å off its site, so this isn't a plain adatom's value.", "HSE06": -0.61, "screened hybrid": -0.59, "r²SCAN+rVV10": -0.47, "rev-vdW-DF2": -0.37}, {"member": "F_ad", "note": "HSE06's gap is 2.28 eV.", "HSE06": -0.35, "screened hybrid": -0.36, "r²SCAN+rVV10": -0.34, "rev-vdW-DF2": -0.29}, {"member": "Si_ad", "note": "HSE06's gap is 2.28 eV.", "HSE06": 1.24, "screened hybrid": 1.2, "r²SCAN+rVV10": 1.08, "rev-vdW-DF2": 0.95}, {"member": "Cl_ad", "note": "HSE06's gap is 2.28 eV.", "HSE06": -0.33, "screened hybrid": -0.33, "r²SCAN+rVV10": -0.32, "rev-vdW-DF2": -0.27}, {"member": "Ti_ad", "note": "No such level was found in or near the gap."}, {"member": "Mo_ad", "note": "No such level was found in or near the gap."}, {"member": "Au_ad", "note": "HSE06's gap is 2.28 eV.", "HSE06": 0.35, "screened hybrid": 0.19, "r²SCAN+rVV10": 0.11, "rev-vdW-DF2": -0.02}], "agreement": {"margin": 0.1, "all methods": {"on_each_member's_sign": {"agree": 5, "disagree": 0, "too_close_to_tell": 2}, "on_each_pair's_order": {"agree": 15, "disagree": 0, "too_close_to_tell": 6}}, "screened hybrid against HSE06": {"on_each_member's_sign": {"agree": 6, "disagree": 0, "too_close_to_tell": 1}, "on_each_pair's_order": {"agree": 18, "disagree": 0, "too_close_to_tell": 3}, "mean_difference": -0.0786, "mean_absolute_difference_as_percent_of_the_mean_size": 18.8, "mean_absolute_difference_in_changes_between_members_as_percent_of_their_mean_size": 16.0}, "r²SCAN+rVV10 against HSE06": {"on_each_member's_sign": {"agree": 6, "disagree": 0, "too_close_to_tell": 1}, "on_each_pair's_order": {"agree": 18, "disagree": 0, "too_close_to_tell": 3}, "mean_difference": -0.0729, "mean_absolute_difference_as_percent_of_the_mean_size": 26.5, "mean_absolute_difference_in_changes_between_members_as_percent_of_their_mean_size": 22.5}, "rev-vdW-DF2 against HSE06": {"on_each_member's_sign": {"agree": 5, "disagree": 0, "too_close_to_tell": 2}, "on_each_pair's_order": {"agree": 15, "disagree": 0, "too_close_to_tell": 6}, "mean_difference": -0.0529, "mean_absolute_difference_as_percent_of_the_mean_size": 34.8, "mean_absolute_difference_in_changes_between_members_as_percent_of_their_mean_size": 36.2}}}]}